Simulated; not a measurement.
{"formula": "CsAgAlF6", "space_group": "Pnma", "property": "band gap and magnetic moments under pressure", "method": {"name": "r²SCAN, from cells of slightly less and more volume with the shape and atoms relaxed, at 0 K", "program": "dft", "known_error": "In our tests of r²SCAN on nine mostly stiff crystals without moments, the gap's dE/d ln V was on average 1.0 eV from the measured one and its dE/dP 7 meV per GPa, though a soft crystal's error per GPa can be many times that, and those tests say nothing of a magnet's slopes."}, "notes": ["The remaining notes are on the crystal's structure and ground state.", "r²SCAN can choose the wrong magnetic order, or give one to a crystal that really has none."], "caution": "The crystal's structure or ground state is in some doubt; see the notes after the results.", "structure": {"cell": {"a": 7.346, "b": 7.231, "c": 10.349}, "sites": [["Cs", "4c", 0.0271, 0.25, 0.3701], ["Ag", "4c", 0.2062, 0.25, 0.7453], ["Al", "4a", 0, 0, 0], ["F", "4c", 0.0457, 0.25, 0.0034], ["F", "4c", 0.4526, 0.25, 0.8384], ["F", "8d", 0.1237, 0.516, 0.8501], ["F", "8d", 0.2083, 0.5376, 0.0872]], "relaxed_in": "r²SCAN", "starting_structure": "a measured one from the Crystallography Open Database"}, "values": {"gap_slope_with_pressure_meV_per_GPa": 34.6, "gap_slope_with_log_volume_eV": -1.58, "least_direct_gap_slope_with_log_volume_eV": -1.57, "log_moment_slope_with_log_volume": -0.37, "hydrostatic_bulk_modulus_GPa": 45.5}, "ground_state": {"method": "r²SCAN", "program": "dft", "energy_above_hull_meV_per_atom": 0, "band_gap_eV": 0.86, "magnetic_order": "antiferromagnetic"}, "notes_on_the_results": {"notes": ["With 2% less and more volume (steps of 0.02 in ln V), and the shape and atoms relaxed, in the same magnetic order, the pressure changes by +0.97 and −0.85 GPa, which is a bulk modulus of 45.5 GPa. Each 1% of volume changes a by 0.41%, b by 0.24% and c by 0.35%.", "The r²SCAN gap changes by +31 meV when squeezed and by −32 meV when stretched, so dE/d ln V is −1.58 eV and dE/dP is 34.6 meV per GPa.", "The gap stays direct, so the least direct gap has nearly the same slope.", "The integral of the spin density's size, which is 0.10 μB per atom, changes by +0.72% when squeezed and by −0.78% when stretched, so d ln m/d ln V is −0.37.", "The remaining notes are on the crystal's structure and ground state.", "Without a U, the gap in r²SCAN of a compound with moments on an open d shell can be several times too narrow."]}, "run_times": {"this_property": ["r²SCAN relaxation in a fixed cell, 8 runs (36 atoms, 72 k-points, spin-polarised): from 57 s (2 steps) to 3.3 min (6 steps) on 16 vCPUs (Intel Xeon), summing to 18 min.", "r²SCAN single point with band energies, 3 runs (36 atoms, 72 k-points, bands at 34 k-points, spin-polarised): 27 to 87 s each on 16 vCPUs, summing to 2.4 min.", "Together these used 5.5 vCPU-hours."]}}